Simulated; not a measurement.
{"formula": "Pb(HF2)2", "space_group": "Fddd", "property": "refractive index and optical absorption", "method": {"name": "r²SCAN with spin–orbit coupling, by independent particles, with the shift that would give HSE06's gap without the coupling, and without excitons, local fields or phonons", "program": "dft", "known_error": "In our tests it missed 15 measured gaps of compounds of Tl, Pb or Bi by 0.4 eV on average, mostly too low, and eight refractive indices were 4% too high."}, "notes": ["Each transition is smeared by 0.1 eV, which limits how well an onset is placed.", "In our tests on five halides of Tl or Pb, HSE06's gap with the coupling was 0.4 to 1.0 eV narrower than the measured one.", "The remaining notes are on the crystal's structure and ground state.", "Without spin–orbit coupling, the gap in r²SCAN of a halide of Tl or Pb is typically about 10% too narrow.", "With spin–orbit coupling a gap in r²SCAN is usually too narrow, so it needn't be nearer the real one than the gap without."], "structure": {"origin_choice": 2, "cell": {"a": 5.745, "b": 10.953, "c": 11.526}, "sites": [["Pb", "8a", 0.125, 0.125, 0.125], ["H", "16g", 0.125, 0.125, 0.5017], ["F", "32h", 0.0269, 0.3084, 0.9965]], "relaxed_in": "r²SCAN", "starting_structure": "a calculated one, made by putting other elements into a structure from the Materials Project or the Crystallography Open Database and relaxing it with the learned potential PET-OMat"}, "values": {"refractive_index_at_long_wavelengths": 1.59, "electronic_permittivity": 2.54, "refractive_index_at_589_nm": 1.62, "refractive_index_at_589_nm_by_polarisation": {"along a": 1.63, "along b": 1.62, "along c": 1.59}, "birefringence_at_long_wavelengths": 0.046, "birefringence_at_589_nm": 0.046, "abbe_number": 41, "onset_of_direct_absorption_at_1_per_μm_eV": 6.18, "onset_above_band_gap_eV": 0.1, "onset_of_direct_absorption_at_10_per_μm_eV": 6.31, "direct_absorption_at_589_nm_per_μm": 0, "efficiency_of_an_ideal_solar_cell_0.5_μm_thick_by_direct_absorption_percent": 0.0}, "ground_state": {"method": "r²SCAN", "program": "dft", "energy_above_hull_meV_per_atom": 0, "magnetic_order": "none"}, "notes_on_the_results": {"notes": ["Every transition is moved up by 0.89 eV, which without the coupling would make the least direct gap 6.86 eV, as in HSE06. The coupling narrows r²SCAN's least direct gap by 0.67 eV, to 5.29 eV, which the shift makes 6.18 eV. It narrows r²SCAN's band gap by 0.62 eV, and the same change turns the 6.70 eV in HSE06 into 6.08 eV.", "The polarisations' onsets lie close together: their spread, from where one reaches 1 per μm to where all do, is 0.02 eV.", "Up to 13 eV, the mean ε₂, smoothed by 0.1 eV, has peaks of 4.0 at 6.8 eV, 4.5 at 8.6 eV and 2.0 at 10.1 eV.", "Without the coupling, by the same functional and shift, absorption would reach 1 per μm at 6.86 eV, which is 0.16 eV above its band gap of 6.70 eV; the spread between polarisations would be 0.24 eV; the index at 589 nm would be 1.59; the Abbe number would be 47.9; a film's efficiency would be 0.0%."]}, "run_times": {"this_property": ["r²SCAN single point, 2 runs (14 atoms): 11 s (4×4×4 k-mesh) and 13 s (240 k-points) on 4 vCPUs (Intel Xeon).", "HSE06 single point with band energies (14 atoms, 45 k-points, bands at 7 k-points): 16 s on 16 vCPUs (AMD EPYC).", "r²SCAN+SOC single point with band energies (14 atoms, 4×4×4 k-mesh, with a search for the band edges over many further k-points): 4 s on 16 vCPUs (AMD EPYC).", "r²SCAN+SOC single point with independent-particle optics (14 atoms, 5×5×5 k-mesh, 20×20×20 k-mesh for the optics, 174 bands): 16 min on 16 vCPUs (Intel Xeon).", "r²SCAN single point with independent-particle optics (14 atoms, 5×5×5 k-mesh, 20×20×20 k-mesh for the optics, 87 bands): 1.7 min on 16 vCPUs (Intel Xeon).", "r²SCAN single point with independent-particle optics (14 atoms, 96 k-points, 48-point k-mesh for the optics, 87 bands, k·p interpolation between the k-points): 32 s on 4 vCPUs (Intel Xeon).", "Together these used 4.8 vCPU-hours."]}}